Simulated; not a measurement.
{"formula": "RbBe2MoF8", "space_group": "R-3", "property": "effective masses", "method": {"name": "r²SCAN+U without spin–orbit coupling or phonons, as the bare bands' conductivity masses, averaged over each edge's carriers at 300 K", "program": "The DFT code and BoltzTraP2 26.3.1"}, "notes": ["A carrier's mass is the harmonic mean over directions.", "The distance to the next band is the least at one k-point, among the states within 0.1 eV of the edge.", "A density-of-states mass is that of one band with both spins which would hold as many carriers.", "The moments are held in their order, which a real crystal may have lost at 300 K. Another order, even of nearly the same energy, can halve or double a heavy mass.", "Values are capped at 50 mₑ. A heavier mass is only rough, and the interpolation's noise can make it far too light.", "These masses can depend strongly on the U, and with the same U two codes differed by a quarter in one of our tests. Real carriers in such a crystal may hop as small polarons, which are left out.", "Coordinates of k are in the reciprocal axes of the conventional cell.", "The remaining notes are on the crystal's structure and ground state.", "The gap in r²SCAN+U may be too narrow, but a U on Mo or W can also open a gap in a crystal that is really a metal.", "r²SCAN+U can choose the wrong magnetic order, or give one to a crystal that really has none."], "caution": "Some of these results are doubtful; see the notes after them.", "values": {"electron_mass_mₑ": 45, "electron_masses_by_direction_mₑ": {"in the ab plane": 30, "along c": "over 50"}, "electron_density_of_states_mass_mₑ": 27, "effective_density_of_conduction_states_at_300_K_per_cm3": 3.5e+21, "conduction_bottom_at": "zone-boundary point k = (0, 0.5, 1)", "distance_to_the_next_conduction_band_of_its_spin_eV": 0.0, "distance_to_the_conduction_bottom_of_the_other_spin_eV": 0.15, "hole_mass_mₑ": 49, "hole_masses_by_direction_mₑ": {"in the ab plane": 34, "along c": "over 50"}, "hole_density_of_states_mass_mₑ": 13, "effective_density_of_valence_states_at_300_K_per_cm3": 1.2e+21, "valence_top_at": "zone-boundary point k = (0, 0, 1.5)", "distance_to_the_next_valence_band_of_its_spin_eV": 0.17, "distance_to_the_valence_top_of_the_other_spin_eV": 1.97}, "structure": {"cell": {"a": 4.874, "c": 24.562}, "sites": [["Rb", "3a", 0, 0, 0], ["Be", "6c", 0, 0, 0.2411], ["Mo", "3b", 0, 0, 0.5], ["F", "6c", 0, 0, 0.3013], ["F", "18f", 0.0169, 0.308, 0.2172]], "relaxed_in": "r²SCAN+U (U = 2.7 eV on Mo)", "starting_structure": "a calculated one from the Alexandria database"}, "ground_state": {"method": "r²SCAN+U", "program": "dft", "energy_above_hull_meV_per_atom": 5, "magnetic_order": "ferromagnetic", "kind_of_order_is_decided_in_this_method": false}, "notes_on_the_results": {"notes": ["Electrons, whose edge lies at the zone-boundary point k = (0, 0.5, 1): 30.2 mₑ in the ab plane and over 2800 along c, with a harmonic mean of 45.0. Their density-of-states mass, that of one band with both spins which would hold as many carriers as all their valleys do, is 26.8 mₑ. At the edge's own wavevector, the next band of its spin lies 0.04 eV higher. Among the states within 0.1 eV of the edge, that vertical distance falls to zero. The other spin's edge lies about 0.15 eV higher.", "Holes, whose edge lies at the zone-boundary point k = (0, 0, 1.5): 34.3 mₑ in the ab plane and 280 along c, with a harmonic mean of 48.5. Their density-of-states mass, that of one band with both spins which would hold as many carriers as all their valleys do, is 13.3 mₑ. At the edge's own wavevector, the next band of its spin lies 0.21 eV lower. Among the states within 0.1 eV of the edge, that vertical distance falls to about 0.17 eV. The other spin's edge lies about 1.97 eV lower.", "The remaining notes are on the crystal's structure and ground state.", "The magnetic order is undecided, since the lowest states are too close to rank with confidence."], "on_the_method": {"known_error": "We have no test on magnets or on bands as narrow as its electrons' and holes', whose masses depend strongly on the functional and the U, and whose real carriers often hop as small polarons."}}, "run_times": {"this_property": ["r²SCAN+U single point with band energies, 4 runs (12 atoms, 256 k-points, spin-polarised): from 7 s (bands at 58 k-points) to 28 s (bands at 320 k-points) on 16 vCPUs, summing to 55 s.", "BoltzTraP2, band interpolation and Boltzmann transport (12 atoms, 8 bands, 58 irreducible k-points): 5 s on 4 vCPUs (AMD EPYC).", "Together these used 15 vCPU-minutes."]}}